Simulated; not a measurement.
{"formula": "Na2AcOsO6", "space_group": "P2_1/c", "property": "magnetic ground state among collinear orders", "method": {"name": "r²SCAN", "program": "dft", "known_error": "On oxides and halides that come out as metals without a U in our tests, it told rightly whether a magnet has a net moment or is an antiferromagnet in 25 of 44, and gave moments to 32 of 38 that have no magnetic order."}, "notes": ["The moments are spins alone, and a site's is that within a sphere whose radius is about 0.4 of its atom's shortest bond. That holds only a third to three quarters of a 4d or 5d ion's spin.", "A label such as O1 counts that element's sites, in the structure's order.", "The values with spin–orbit coupling rest on a further run, with no atom moved and the spins started along c. All the others leave it out.", "The polarisation is averaged over about 0.1 eV.", "Without a U, r²SCAN can turn an insulating oxide or halide with moments into a metal.", "The magnetic orders were compared without spin–orbit coupling, which is strong on Os, and can change which is lowest.", "r²SCAN can give a metal moments that are too large, or that the real one lacks, and can choose the wrong order."], "caution": "Some of these results are doubtful; see the notes after them.", "values": {"magnetic_order": "ferromagnetic", "kind_of_order_is_decided_in_this_method": false, "net_moment_μB_per_formula_unit": 1.0, "magnetisation_T": 0.084, "site_moments_μB": {"Os": 0.45, "O1": 0.04, "O3": 0.04}, "spin_polarisation_at_fermi_level_percent": 97, "with_spin_orbit": {"sizes_of_spin_moments_μB": {"Os": 0.4}, "net_spin_moment_μB_per_formula_unit": 0.9}, "without_it_on_the_same_k_points": {"sizes_of_spin_moments_μB": {"Os": 0.45}, "net_spin_moment_μB_per_formula_unit": 0.99}, "list_of_orders": [{"order": "parallel spins", "energy_meV_per_magnetic_atom": 0}, {"order": "spins opposed in all of the Os–Os pairs at 5.65 Å, all at 5.80 Å and none at 5.98 Å", "energy_meV_per_magnetic_atom": 7.4}, {"order": "spins opposed in none of the Os–Os pairs at 5.65 Å, half at 5.80 Å and all at 5.98 Å", "energy_meV_per_magnetic_atom": 8.4}, {"order": "spins opposed in half of the Os–Os pairs at 5.65 Å, 1/4 at 5.80 Å and half at 5.98 Å", "energy_meV_per_magnetic_atom": 9.5}]}, "structure": {"cell": {"a": 5.649, "b": 5.979, "c": 9.938, "beta": 124.25}, "sites": [["Na", "4e", 0.2279, 0.0411, 0.7311], ["Ac", "2a", 0, 0, 0], ["Os", "2d", 0.5, 0, 0.5], ["O", "4e", 0.1783, 0.1556, 0.4617], ["O", "4e", 0.2789, 0.7384, 0.4213], ["O", "4e", 0.3947, 0.0734, 0.2874]], "relaxed_in": "r²SCAN", "starting_structure": "a calculated one from the Alexandria database"}, "ground_state": {"method": "r²SCAN", "program": "dft", "energy_above_hull_meV_per_atom": 63}, "notes_on_the_results": {"notes": ["By their coarse meshes of k-points, the list's energies can be several meV off.", "The magnetic order is undecided, since the lowest states are too close to rank with confidence. One of them has opposed spins and no net moment, and the values are for another.", "This is the lowest state found from ten collinear starts. The list's distances and energies, per Os, are from rougher runs with fewer k-points, on the structure relaxed from parallel spins. With the two compared states relaxed and with the full k-points, the best other state lies 1.0 meV per Os higher. The list leaves out further states, from +9.6 up.", "The minority spin has a gap of 1.57 eV, with the Fermi level within 0.05 eV of its upper edge."]}}